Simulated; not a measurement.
{"formula": "ScNb2Ga2", "space_group": "P4/mbm", "property": "magnetic ground state among collinear orders", "method": {"name": "r²SCAN", "program": "dft", "known_error": "On metals with no moment on V to Ni or in an f shell in our tests, it told rightly whether a magnet has a net moment or is an antiferromagnet in 4 of 7, gave moments to 7 of 18 that have no magnetic order, and made weak magnets' moments several times too large. Its competing phases and elements may have used any of our builds. Put on one zero, their energies agreed within 0.13 meV per atom in nine of ten, but about one magnetic run in fifty ended in another state."}, "notes": ["The moments are spins alone, and a site's is that within a sphere whose radius is about 0.4 of its atom's shortest bond.", "The polarisation is averaged over about 0.1 eV."], "caution": "Some of these results are doubtful; see the notes after them.", "values": {"magnetic_order": "ferromagnetic", "kind_of_order_is_decided_in_this_method": true, "net_moment_μB_per_formula_unit": 0.79, "magnetisation_T": 0.1, "site_moments_μB": {"Sc": 0.14, "Nb": 0.15}, "spin_polarisation_at_fermi_level_percent": 8, "list_of_orders": [{"order": "parallel spins", "energy_meV_per_magnetic_atom": 0}, {"order": "no moments", "energy_meV_per_magnetic_atom": 7.3}]}, "structure": {"cell": {"a": 7.09, "c": 3.506}, "sites": [["Sc", "2a", 0, 0, 0], ["Nb", "4h", 0.1717, 0.6717, 0.5], ["Ga", "4g", 0.3742, 0.8742, 0]], "relaxed_in": "r²SCAN", "starting_structure": "a calculated one from the Alexandria database"}, "ground_state": {"method": "r²SCAN", "program": "dft", "energy_above_hull_meV_per_atom": 113}, "notes_on_the_results": {"notes": ["By their coarse meshes of k-points, the list's energies can be several meV off.", "DFT often gives a metal weak moments that the real one lacks, so this one's may not be real.", "This is the lowest state found from seven collinear starts. The list's distances and energies, per Sc or Nb atom, are from rougher runs with fewer k-points, on the structure relaxed from parallel spins. With the full k-points, and relaxed only where that promised a gain, the best other state lies 7.6 meV per Sc or Nb atom higher."]}}